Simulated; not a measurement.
{"formula": "ZnTe", "space_group": "F-43m", "property": "point defect", "of": {"defect": "In on Zn's site"}, "method": {"name": "r²SCAN+rVV10 supercell at one k-point, searched from several starting structures in PBEsol, corrected for its size, and set against HSE06's band edges, with the energies of the states that are stable or nearly so from a larger supercell of 128 atoms", "program": "VASP 6.6.1, with our DFT code for the band edges and the permittivity, and pydefect 0.10.1 for the correction", "known_error": "Twenty donors' levels were 0.15 eV from measured ones on average, but the seven deeper than 0.1 eV were 0.4 off and the worst 1.4; formation energies were 0.5 eV off for Schottky and Frenkel pairs, nearly all in halides, and a like calculation of neutral oxygen vacancies was 0.8 eV off; those tests had no larger supercell."}, "notes": ["Charges from +1 to −1 were calculated, in a supercell of 54 atoms whose images lie 12.9 Å apart. There, at one mean-value k-point, away from Γ, VASP relaxed ten defect structures with PBEsol, and then, with r²SCAN+rVV10, the best at each charge that the defect held. A relaxation stops, often at its first step in the second functional, once it is predicted to gain under 4 meV more in the first or 8 meV in the second, and that gain is counted. One that runs out of steps may have up to 50 meV left. The size correction (after Kumagai and Oba) uses a static permittivity of 10.3.", "Only the nearest neighbours are listed, so longer bonds may be left out.", "The remaining notes are on the crystal's structure and ground state.", "The gap in r²SCAN+rVV10 is typically 20 to 30% too narrow, by our tests.", "With spin–orbit coupling a gap in r²SCAN+rVV10 is usually too narrow, so it needn't be nearer the real one than the gap without."], "caution": "Some of these results are doubtful; see the notes after them.", "values": {"host_band_gap_eV": 2.32, "stable_charges": null, "transition_levels": [{"charges": "+1/0", "above_valence_band_eV": null, "below_conduction_band_eV": null}, {"charges": "0/-1", "above_valence_band_eV": null, "below_conduction_band_eV": null}], "formation_energy_with_fermi_level_at_valence_band_top_eV": {"+1": -0.61, "0": null, "-1": 3.15}, "formation_energy_with_fermi_level_in_mid_gap_eV": null, "growth_for_these_energies": {"favours_the_defect": "most", "chemical_potentials_from_elements_at_0_K_eV": {"In": -0.01, "Zn": -0.2}, "in_equilibrium_with": ["solid InTe (structure by analogy)"]}, "unpaired_electrons": {"+1": 0, "0": 1, "-1": 0}}, "structure": {"cell": {"a": 6.082}, "sites": [["Zn", "4a", 0, 0, 0], ["Te", "4c", 0.25, 0.25, 0.25]], "relaxed_in": "r²SCAN+rVV10", "starting_structure": "a measured one from the Crystallography Open Database"}, "ground_state": {"method": "r²SCAN+rVV10", "program": "our DFT code", "energy_above_hull_meV_per_atom": 0, "magnetic_order": "none"}, "notes_on_the_results": {"notes": ["Aligned by the mean electrostatic potential, HSE06's valence-band top lies 0.26 eV below r²SCAN+rVV10's, and its conduction-band bottom 0.22 eV above r²SCAN+rVV10's, whose gap is 1.84 eV with the supercell's settings. These values leave out spin–orbit coupling, which narrows the ground state's gap by 0.28 eV. Unless it is said below, a deep level stays put while those edges move, so its depth changes by that edge's shift.", "With r²SCAN+rVV10, VASP also relaxed the states that are stable or nearly so in a larger supercell, of 128 atoms whose images lie 17.2 Å apart, and corrected them likewise. That changed their energies by −0.01 eV at +1, −0.05 eV at 0, −0.05 eV at 0 with the electron trapped and +0.01 eV at −1. The results include those changes, while the structures, the relaxation that follows a capture and any other state's energy are the first cell's. Counting from the valence-band top, the first cell alone gave (+1/−1) at 1.87 eV. Not all of that is settled.", "The charges' crossing (+1/−1) lies 1.88 eV above the valence-band top.", "At a charge of +1, it has 4 Te at 2.76 Å, where Zn had 4 Te at 2.63 Å. At a charge of −1, it has 6 Te at 2.94 to 3.52 Å and 3 Zn at 3.06 to 3.09 Å, where Zn had 4 Te at 2.63 Å, and lies 1.9 Å off the site. At a charge of 0 the defect has the localised electron. 35% of its orbital is on one In, with 48% in all on four Te nearby. The In's 4 bonds to Te, of 2.76 Å, lengthen by 0.11 Å.", "The following capture's numbers are only for information, and aren't settled, since the energy of one of its two charges isn't. At a charge of 0 the defect can capture a hole from the valence-band top, which frees 1.88 eV. The atoms then move, by 4.2 amu^½ Å in mass-weighted distance, and give 0.32 eV to phonons, so the emission peaks at 1.55 eV. Of that relaxation, 0.05 eV is the correction for the cell's size, mostly for the ions' polarisation beyond it. The motion and its forces are only those within the cell. By the forces that set off that motion, the phonons' mean energy is 18 meV, and so the Huang–Rhys factor is 18. That makes the band 0.18 eV wide at half its height in the cold, and 0.31 eV at 300 K. The two states' parabolas cross 1.9 eV up, which is the classical barrier to capture without light. Any error in HSE06's gap passes into these energies.", "At a charge of 0 the electron is loosely trapped. In our tests such ones came out up to 1.1 eV deeper than in HSE06, so that charge's energy and levels aren't settled. That charge may be the lowest in mid-gap, so the energy there isn't settled.", "These numbers aren't settled, and are only for information. The charges that came out stable are +1, 0 and −1. With the Fermi level at the valence-band top, the formation energy came out at 1.27 eV at a charge of 0. A localised carrier's energy is from an orbital of the distorted cell without it, and moves with its band edge from r²SCAN to HSE06. Counted from the valence-band top, the runs put the level (+1/0) at 1.88 eV and the level (0/−1) at 1.88 eV. In mid-gap the formation energy came out at 0.55 eV.", "With the Fermi level less than 0.61 eV above the valence-band top its energy is below zero, so it would form until it had pushed the Fermi level back."]}, "run_times": {"this_property": ["Our DFT code, r²SCAN single point, 2 runs (2 atoms): 4 s (6×6×6 k-mesh) and 5 s (9×9×9 k-mesh) on 4 vCPUs (AMD EPYC).", "Our DFT code, r²SCAN single point with band energies, 3 runs (2 atoms): from 3 s (6×6×6 k-mesh, bands at 9 k-points) to 4 s (6×6×6 k-mesh, bands at 45 k-points) on 4 vCPUs (AMD EPYC), summing to 10 s.", "Our DFT code, HSE06 single point with band energies (2 atoms, 6×6×6 k-mesh, bands at 3 k-points): 14 s on 16 vCPUs (AMD EPYC).", "Our DFT code, r²SCAN DFPT Γ-point phonons, permittivity and Born charges with their ground state (2 atoms, 7×7×7 k-mesh, 7×7×7 k-mesh for the density and further k-points of its own for the field's response): 13 s on 4 vCPUs (AMD EPYC).", "pydefect, finite-size charge corrections, 17 runs: 2 to 4 s each on 4 vCPUs, summing to 46 s.", "Its runs, timed or not, include those on the perfect crystal, and any on an element, but not those behind its hull of competing phases."]}}